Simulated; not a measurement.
{"material": "amorphous SiO₂/largely crystalline HfO₂ with an oxide layer of 50% Be and 50% Nb", "family": "dipole layers between amorphous silica and largely crystalline hafnia", "design": {"dopant": "Nb", "codopant": "Be", "share": 50}, "added_cations_1e14_per_cm2": {"Be": 3.63, "Nb": 3.63}, "method": "Learned potentials made this structure. NEP89 quenched the two films, and PET-MAD relaxed them, and then, with every mass set to 25 u, melted the middle of the stack at 5000 K, held it at 3200 K for 4.5 ps, cooled it to 1400 K in 9 ps and then to 100 K, and relaxed it. r²SCAN at 500 eV (PAW, Γ point, dipole correction) then relaxed it for up to 12 steps, towards 0.12 eV/Å. Atoms tagged 0 stayed where the potentials put them, and those tagged 2 moved as one body. The undoped stacks' and crystalline oxides' values were calculated beforehand in the DFT code, with the same PAW files. A threshold shift is the vacuum step of a blank, which is the same stack with a layer of HfO₂, less this stack's.", "check_against_measurements": "This method missed its check: for six elements, differences between mean shifts were 0.32 V off, where 0.25 was allowed and predicting no change gives 0.44. That supports a large change's direction, and not its size. The other quantities are unchecked. No measured shift was compared for Be. No measured shift was compared for Nb.", "limits": "There is no silicon channel, gate metal or fixed charge, and the layer was put at the interface by hand. The potentials have no explicit long-range electrostatics. PET-MAD's energies favour large dipoles more than r²SCAN's do, so it probably exaggerates differences between layers. The slab's free faces can set its gap. The melt's height is fixed by an assumed volume for each oxide, which the added thickness mostly repeats.", "note": "This is one small glass. Its step scatters from glass to glass by 0.6 to 1.2 V, depending on the layer, so only the mean of many is a prediction. A state's shares are as the DFT code divides it among the atoms, and another division would give other shares.", "zero_of_the_shifts": "The blank only adds HfO₂ to HfO₂, which should shift nothing, yet its vacuum step lies 0.26 ± 0.05 V from that of the stack with no layer, for an unknown cause. So the zero of these shifts is unsure by about that much, and those from the blank were mostly more negative than the measured ones. This layer's mean shift is negative from the blank and positive from the stack with no layer, so the calculation doesn't show which way it moves a threshold.", "threshold_shift_of_all_cells_V": {"mean": -0.103, "standard_error": 0.074, "cells": 126, "mean_from_the_stack_with_no_layer": 0.166}, "r2SCAN": {"vacuum_step_hafnia_less_silica_eV": -1.455, "slab_gap_eV": 3.124, "highest_filled_state_shares": {"O": 0.96, "Si": 0.0, "Hf": 0.04, "Nb": 0.0, "Be": 0.0}, "lowest_empty_state_shares": {"O": 0.33, "Si": 0.01, "Hf": 0.05, "Nb": 0.61, "Be": 0.0}, "threshold_shift_V": 0.225, "largest_force_left_eV_per_angstrom": 0.082, "dopants": {"Be": {"effective_coordination_number": 2.82, "oxygen_bond_angstrom": 1.538, "share_of_its_oxygens_on_Si": 0.75, "share_of_its_oxygens_on_Hf": 0.25}, "Nb": {"effective_coordination_number": 3.89, "oxygen_bond_angstrom": 1.864, "share_of_its_oxygens_on_Si": 0.28, "share_of_its_oxygens_on_Hf": 0.61}}, "Si_O_Si_bridges": 41, "oxygens_on_one_Si": 14, "O_O_bonds": 0}, "structure_from_the_learned_potentials": {"cell_angstrom": [10.5, 10.5, 29.0], "elements": "O Si O O Si Si O O O O O Si O Si O Si O O Si O O O O Si Si O Si O Si O Si O O O Si Si O O Si O O O Si O Si O Si Si Si O O O Si Si O O O Si O O O O O O O Si O O O O O O O O O Hf Hf O O O O O O O O Hf O O O O O O O Hf O O O O O O Hf Hf O O O O Hf O Hf Hf O O O Hf Hf O O O O Hf O O O Hf O Hf O O O Hf Hf Hf O Hf O Hf O Hf Hf Hf Hf O O Hf Nb Nb O O Be O O O Nb Be O O O O O O Be O O Be O Nb", "tags": "1000001100100110001011011011110010101011100100010011000011100010000010102122111222221221122212122111122111111221111212211121222222222211112211111111111111111111111111", "positions_angstrom": [[8.645, 9.216, 9.812], [5.124, 1.172, 6.382], [5.323, 3.706, 8.72], [8.865, 1.651, 6.085], [7.66, 2.62, 6.604], [10.136, 1.412, 7.055], [5.279, 0.988, 12.659], [6.592, 7.983, 12.628], [8.237, 4.099, 6.352], [4.528, 6.225, 8.726], [9.31, 8.465, 12.339], [8.641, 9.618, 8.212], [7.549, 8.554, 5.361], [3.802, 1.078, 11.998], [3.304, 2.626, 11.949], [0.167, 6.698, 8.746], [8.772, 8.165, 7.51], [3.753, 8.69, 9.187], [2.857, 10.002, 9.614], [9.89, 0.076, 7.934], [9.586, 1.698, 10.575], [2.659, 0.285, 12.908], [0.75, 8.021, 7.95], [9.173, 8.068, 10.815], [6.211, 5.627, 15.64], [2.434, 0.303, 8.246], [6.562, 7.036, 11.259], [8.115, 6.695, 10.85], [2.355, 3.618, 11.069], [3.319, 4.48, 10.132], [5.025, 7.752, 8.771], [9.002, 6.321, 5.542], [6.302, 1.887, 10.454], [10.246, 2.674, 8.084], [9.552, 1.538, 12.206], [6.013, 2.256, 8.917], [0.141, 0.449, 12.72], [3.163, 4.462, 7.323], [10.261, 2.914, 9.721], [9.604, 4.286, 10.233], [7.97, 1.206, 12.501], [3.552, 1.296, 6.002], [1.809, 5.321, 7.021], [5.325, 5.654, 17.011], [9.44, 5.14, 6.57], [1.423, 5.681, 8.574], [2.34, 0.419, 6.636], [0.178, 4.409, 13.02], [8.935, 7.883, 5.902], [7.305, 10.165, 7.488], [3.842, 0.465, 10.51], [0.752, 4.704, 14.537], [4.047, 4.688, 8.715], [1.264, 8.144, 6.401], [5.156, 1.198, 8.02], [0.493, 4.634, 6.3], [6.075, 7.869, 9.988], [6.546, 1.883, 12.081], [1.593, 9.76, 10.583], [9.471, 5.82, 8.048], [0.996, 1.225, 6.231], [10.416, 8.448, 5.497], [9.56, 5.524, 12.644], [2.024, 6.709, 6.154], [6.22, 2.295, 5.892], [6.49, 9.203, 6.44], [7.465, 2.416, 8.208], [5.609, 8.139, 7.295], [10.397, 7.16, 10.254], [2.268, 9.375, 6.114], [1.347, 2.798, 10.122], [5.518, 10.246, 5.705], [4.402, 5.055, 23.589], [6.794, 2.417, 17.471], [6.887, 10.303, 21.822], [8.362, 3.304, 23.209], [8.555, 7.814, 14.079], [5.285, 8.576, 20.071], [9.908, 6.918, 15.225], [1.637, 3.3, 21.823], [4.404, 8.552, 23.586], [6.884, 3.305, 21.826], [9.609, 3.312, 21.621], [4.405, 1.554, 23.586], [3.537, 8.196, 18.164], [5.772, 5.055, 22.116], [4.362, 10.306, 21.629], [8.664, 9.416, 15.125], [10.011, 2.938, 12.938], [1.637, 6.8, 21.825], [1.962, 1.548, 23.636], [9.657, 1.556, 23.575], [10.081, 4.099, 16.832], [0.523, 5.051, 22.108], [7.392, 4.52, 15.783], [7.216, 8.555, 23.637], [1.961, 5.048, 23.638], [4.649, 0.113, 18.323], [4.025, 3.128, 16.066], [7.086, 1.577, 20.068], [1.757, 6.728, 18.978], [0.526, 8.55, 22.106], [4.358, 6.806, 21.631], [5.985, 5.164, 20.002], [8.292, 9.71, 18.338], [0.038, 1.49, 19.974], [8.129, 0.201, 16.439], [6.202, 8.158, 17.562], [4.689, 9.159, 16.768], [0.527, 1.55, 22.105], [7.217, 1.553, 23.636], [6.973, 6.945, 15.068], [4.666, 3.03, 18.6], [8.765, 0.609, 19.749], [6.49, 3.354, 19.368], [1.962, 8.552, 23.637], [1.906, 3.44, 18.106], [6.886, 6.803, 21.827], [1.639, 10.301, 21.82], [0.926, 1.787, 18.107], [6.184, 0.139, 16.202], [5.238, 5.33, 14.287], [9.655, 5.056, 23.582], [9.168, 5.873, 19.43], [9.657, 8.552, 23.577], [8.363, 6.802, 23.21], [4.357, 3.309, 21.631], [9.609, 6.805, 21.621], [7.215, 5.053, 23.639], [3.107, 3.3, 23.215], [8.363, 10.302, 23.207], [5.774, 1.553, 22.115], [9.612, 10.304, 21.621], [3.109, 10.3, 23.212], [10.31, 6.627, 17.971], [4.91, 1.654, 17.001], [1.439, 9.135, 15.128], [5.32, 6.879, 19.059], [3.109, 6.8, 23.215], [5.775, 8.554, 22.114], [3.363, 9.692, 19.666], [3.532, 5.78, 19.096], [0.584, 5.391, 19.994], [3.511, 4.379, 17.513], [8.403, 3.229, 16.69], [1.943, 0.249, 14.887], [8.499, 1.93, 15.42], [5.737, 5.789, 11.835], [7.476, 8.397, 18.381], [8.234, 4.23, 18.702], [9.227, 1.514, 17.849], [1.628, 8.467, 19.924], [0.401, 5.664, 16.116], [9.181, 5.394, 11.151], [3.598, 0.306, 15.857], [4.404, 8.16, 15.064], [3.585, 7.452, 12.518], [0.936, 1.263, 16.103], [2.195, 0.503, 18.776], [1.509, 4.534, 12.096], [1.334, 10.367, 11.937], [6.445, 3.342, 12.703], [2.101, 5.978, 16.89], [5.781, 4.625, 12.88], [7.692, 7.159, 19.218], [4.928, 7.253, 13.544]]}, "structure_after_r2SCAN": {"cell_angstrom": [10.5, 10.5, 29.0], "elements": "O Si O O Si Si O O O O O Si O Si O Si O O Si O O O O Si Si O Si O Si O Si O O O Si Si O O Si O O O Si O Si O Si Si Si O O O Si Si O O O Si O O O O O O O Si O O O O O O O O O Hf Hf O O O O O O O O Hf O O O O O O O Hf O O O O O O Hf Hf O O O O Hf O Hf Hf O O O Hf Hf O O O O Hf O O O Hf O Hf O O O Hf Hf Hf O Hf O Hf O Hf Hf Hf Hf O O Hf Nb Nb O O Be O O O Nb Be O O O O O O Be O O Be O Nb", "tags": "1000001100100110001011011011110010101011100100010011000011100010000010102122111222221221122212122111122111111221111212211121222222222211112211111111111111111111111111", "positions_angstrom": [[8.641, 9.206, 9.807], [5.124, 1.172, 6.382], [5.323, 3.706, 8.72], [8.865, 1.651, 6.085], [7.66, 2.62, 6.604], [10.136, 1.412, 7.055], [5.248, 0.952, 12.64], [6.504, 7.893, 12.526], [8.237, 4.099, 6.352], [4.528, 6.225, 8.726], [9.217, 8.414, 12.32], [8.641, 9.618, 8.212], [7.549, 8.554, 5.361], [3.767, 1.052, 11.982], [3.299, 2.613, 11.939], [0.167, 6.698, 8.746], [8.772, 8.165, 7.51], [3.753, 8.69, 9.187], [2.846, 9.986, 9.592], [9.89, 0.076, 7.934], [9.606, 1.614, 10.548], [2.596, 0.236, 12.804], [0.75, 8.021, 7.95], [9.156, 8.035, 10.79], [5.843, 5.506, 15.415], [2.434, 0.303, 8.246], [6.55, 6.961, 11.156], [8.111, 6.642, 10.777], [2.342, 3.587, 11.048], [3.302, 4.462, 10.121], [5.025, 7.752, 8.771], [9.002, 6.321, 5.542], [6.288, 1.845, 10.438], [10.246, 2.674, 8.084], [9.52, 1.47, 12.169], [6.013, 2.256, 8.917], [0.126, 0.38, 12.719], [3.163, 4.462, 7.323], [10.262, 2.859, 9.713], [9.572, 4.215, 10.203], [7.945, 1.135, 12.441], [3.552, 1.296, 6.002], [1.809, 5.321, 7.021], [4.926, 5.536, 16.762], [9.44, 5.14, 6.57], [1.423, 5.681, 8.574], [2.34, 0.419, 6.636], [0.118, 4.348, 12.954], [8.935, 7.883, 5.902], [7.305, 10.165, 7.488], [3.816, 0.459, 10.488], [0.661, 4.625, 14.469], [4.047, 4.688, 8.715], [1.264, 8.144, 6.401], [5.156, 1.198, 8.02], [0.493, 4.634, 6.3], [6.113, 7.88, 9.935], [6.518, 1.833, 12.058], [1.55, 9.727, 10.51], [9.471, 5.82, 8.048], [0.996, 1.225, 6.231], [10.416, 8.448, 5.497], [9.464, 5.42, 12.582], [2.024, 6.709, 6.154], [6.22, 2.295, 5.892], [6.49, 9.203, 6.44], [7.465, 2.416, 8.208], [5.609, 8.139, 7.295], [10.405, 7.161, 10.254], [2.268, 9.375, 6.114], [1.344, 2.741, 10.116], [5.518, 10.246, 5.705], [3.978, 4.883, 23.328], [6.388, 2.227, 17.225], [6.463, 10.132, 21.56], [7.938, 3.132, 22.947], [8.281, 7.712, 13.955], [4.903, 8.403, 19.811], [9.575, 6.756, 15.094], [1.213, 3.129, 21.562], [3.98, 8.381, 23.325], [6.46, 3.133, 21.565], [9.185, 3.14, 21.36], [3.981, 1.382, 23.325], [3.132, 8.055, 17.922], [5.348, 4.883, 21.855], [3.938, 10.134, 21.368], [8.319, 9.282, 15.025], [9.996, 2.85, 12.899], [1.213, 6.628, 21.564], [1.538, 1.377, 23.375], [9.233, 1.384, 23.314], [9.672, 3.95, 16.588], [0.099, 4.879, 21.847], [6.969, 4.353, 15.56], [6.792, 8.383, 23.376], [1.537, 4.876, 23.377], [4.246, -0.034, 18.073], [3.657, 3.024, 15.798], [6.668, 1.408, 19.82], [1.373, 6.549, 18.832], [0.102, 8.378, 21.844], [3.934, 6.634, 21.369], [5.599, 5.001, 19.74], [7.857, 9.555, 18.124], [-0.37, 1.323, 19.735], [7.666, 0.085, 16.258], [5.775, 8.043, 17.289], [4.242, 9.02, 16.498], [0.103, 1.378, 21.844], [6.793, 1.381, 23.375], [6.663, 6.806, 14.898], [4.253, 2.88, 18.335], [8.346, 0.449, 19.507], [6.076, 3.183, 19.112], [1.538, 8.38, 23.375], [1.498, 3.282, 17.782], [6.462, 6.632, 21.565], [1.215, 10.129, 21.558], [0.505, 1.626, 17.877], [5.738, -0.013, 15.924], [4.931, 5.224, 14.022], [9.231, 4.884, 23.321], [8.745, 5.701, 19.204], [9.233, 8.38, 23.316], [7.939, 6.63, 22.948], [3.933, 3.137, 21.37], [9.186, 6.633, 21.359], [6.791, 4.882, 23.378], [2.683, 3.128, 22.954], [7.939, 10.13, 22.945], [5.35, 1.381, 21.853], [9.189, 10.132, 21.359], [2.685, 10.128, 22.951], [9.93, 6.483, 17.802], [4.482, 1.504, 16.728], [1.084, 8.97, 14.801], [4.928, 6.721, 18.782], [2.685, 6.628, 22.954], [5.351, 8.382, 21.853], [2.974, 9.548, 19.398], [3.153, 5.614, 18.884], [0.16, 5.176, 19.758], [3.117, 4.235, 17.262], [7.998, 3.079, 16.456], [1.488, 0.12, 14.64], [8.098, 1.771, 15.198], [5.729, 5.69, 11.652], [7.05, 8.241, 18.104], [7.824, 4.058, 18.45], [8.796, 1.378, 17.643], [1.222, 8.318, 19.699], [0.06, 5.53, 16.004], [9.104, 5.31, 11.1], [3.149, 0.182, 15.643], [4.063, 8.014, 14.77], [3.548, 7.416, 12.106], [0.459, 1.018, 15.919], [1.796, 0.368, 18.529], [1.458, 4.5, 12.046], [1.325, 10.327, 11.852], [6.434, 3.302, 12.657], [1.749, 5.887, 16.754], [5.659, 4.542, 12.703], [7.28, 6.979, 18.902], [4.737, 7.162, 13.294]]}, "run_times": ["melt and quench of 2 cells with the learned potential PET-MAD, 64 runs (166 atoms): 3,505 to 8,430 s each on 4 vCPUs (AMD EPYC).", "r²SCAN relaxation, 128 runs (166 atoms): 115 to 928 s each on 16 vCPUs (AMD EPYC, Intel Xeon).", "HSE06 single point, 4 runs (166 atoms): 408 to 660 s each on 16 vCPUs (AMD EPYC, Intel Xeon)."]}